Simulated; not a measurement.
{"formula": "CsCoO2", "space_group": "Cmce", "property": "altermagnetism and spin splitting", "method": {"name": "r²SCAN+U (U = 2.3 eV on Co)", "program": "dft", "known_error": "Its classing of a given order agreed with a second analysis for all 137 antiferromagnets in our tests, and r²SCAN overstated the largest splitting by 40% in the one metal that we set against photoemission (Yang et al., arXiv:2405.12575)."}, "notes": ["These values belong to the calculated collinear order, which may well not be the real one, and another order would have others.", "A mean splitting is over a k-mesh with points where symmetry allows no splitting, which in our tests made it typically 5% too low, and can hide most of a small one.", "The remaining notes are on the crystal's structure and ground state.", "In our tests on oxides, the gap in r²SCAN with a U missed measured ones by 0.5 eV on average, and was about as often too wide as too narrow.", "r²SCAN+U can choose the wrong magnetic order, or give one to a crystal that really has none."], "caution": "Some of these results are doubtful; see the notes after them.", "values": {"is_altermagnet": true, "largest_spin_moment_within_a_sphere_μB": 2.7, "wave_type": "d", "mean_splitting_in_the_top_1_eV_of_filled_states_eV": 0.006, "mean_splitting_in_the_bottom_1_eV_of_empty_states_eV": 0.002, "largest_splitting_in_those_filled_states_eV": 0.048, "is_clearly_below_other_sorts_of_order": false, "best_other_order_less_best_altermagnet_meV_per_magnetic_atom": 0.1}, "measured": ["Measured: ordered moment 2.628 μB (for Co, 300 K, neutron powder diffraction)."], "structure": {"cell": {"a": 6.128, "b": 12.189, "c": 8.286}, "sites": [["Cs", "8f", 0, 0.1635, 0.073], ["Co", "8f", 0, 0.0485, 0.6481], ["O", "8e", 0.25, 0.4156, 0.25], ["O", "8f", 0, 0.099, 0.4306]], "relaxed_in": "r²SCAN+U (U = 2.3 eV on Co)", "starting_structure": "a calculated one from the Materials Project"}, "ground_state": {"method": "r²SCAN+U", "program": "dft", "energy_above_hull_meV_per_atom": 0, "magnetic_order": "antiferromagnetic"}, "notes_on_the_results": {"notes": ["In the calculated order, spins are parallel out to 2.72 Å, and opposed in all of the Co–Co pairs at 3.50 Å. The real crystal's pattern can be another.", "It is an altermagnet, of d-wave type. No translation or inversion takes one spin's atoms to the other's, but a twofold rotation does. So the two spins' bands are split, with a sign that changes across two surfaces through Γ. Of the orders that were searched, the best that isn't an altermagnet lies within 0.5 meV per Co of it, which is too close to rank. That compares the best order of each sort on the structure and k-points of the search's rougher runs, and so leaves out what each gains by relaxing. An order that alternates from cell to cell is no altermagnet. For each of the 5 distinct ways to double the cell, the one that is most like this order was also run, with no atom moved from this order's own relaxed structure. The lowest of those, which alternates across the (010) planes, lies within 0.5 meV per Co of it, which is too close to rank. The energy that is given for the best other order counts the lowest of the doubled cells too.", "The splittings leave out spin–orbit coupling, and are between each band and the same band of the other spin at its k-point. The largest splitting found in the top 1 eV of the filled states is 0.048 eV, between −0.84 and −0.80 eV from the valence top, at a point near k = (0.42, 0.65, 0.33). Bands are paired in order of energy, which understates a splitting where they cross. Here k is in the reciprocal axes of the conventional cell."]}, "run_times": {"this_property": ["r²SCAN+U single point, 6 runs (spin-polarised): from 20 s (16 atoms, 96 k-points) to 66 s (32 atoms, 48 k-points) on 16 vCPUs (AMD EPYC), summing to 4.8 min."]}}